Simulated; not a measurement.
{"formula": "CeSiO4", "space_group": "I4_1/amd", "property": "point defect", "of": {"defect": "Pr on Ce's site"}, "method": {"name": "r²SCAN supercell at one k-point, searched from several starting structures in PBEsol, corrected for its size, and set against HSE06's band edges, with the 4f electrons of Pr held in the core, as many as Pr³⁺ has", "program": "VASP 6.6.1, with our DFT code for the band edges and the permittivity, and pydefect 0.10.1 for the correction", "known_error": "This sort of defect wasn't checked systematically, but donors' levels deeper than 0.1 eV were 0.4 eV from measured ones on average, and anion vacancies' 0.6 eV; any level at which the 4f shell of Pr gains or loses an electron is missing, and so is any charge that needs one, and localised holes were up to 0.8 eV too deep; formation energies were 0.5 eV off for Schottky and Frenkel pairs, nearly all in halides, and a like calculation of neutral oxygen vacancies was 0.8 eV off."}, "notes": ["Charges from +1 to −1 were calculated, in a supercell of 72 atoms whose images lie 9.9 Å apart. There, at one mean-value k-point, away from Γ, VASP relaxed ten defect structures with PBEsol, and then, with r²SCAN, the best at each charge that the defect held. A relaxation stops, often at its first step in the second functional, once it is predicted to gain under 4 meV more in the first or 8 meV in the second, and that gain is counted. One that runs out of steps may have up to 50 meV left. The size correction (after Kumagai and Oba) uses a static permittivity of 16 to 22 by axis.", "The remaining notes are on the crystal's structure and ground state.", "The gap in r²SCAN is typically 20 to 30% too narrow, by our tests."], "caution": "Some of these results are doubtful; see the notes after them.", "values": {"host_band_gap_eV": 3.18, "stable_charges": [0, -1], "further_charges_may_be_stable": true, "transition_levels": [{"charges": "0/-1", "above_valence_band_eV": 0.45, "below_conduction_band_eV": 2.73, "kind": "hole localised at the defect"}], "formation_energy_with_fermi_level_at_valence_band_top_eV": {"+1": 2.29, "0": 2.03, "-1": 2.47}, "formation_energy_with_fermi_level_in_mid_gap_eV": 0.89, "growth_for_these_energies": {"favours_the_defect": "most", "chemical_potentials_from_elements_at_0_K_eV": {"Pr": -8.11, "Ce": -8.95}, "in_equilibrium_with": ["the phases into which the crystal would decompose, in its place", "O₂ gas at 1000 K and 1 bar", "solid CeO₂ from the Materials Project", "solid SiO₂ from the Materials Project", "solid Pr₂Si₂O₇ from the Materials Project"]}, "unpaired_electrons_outside_4f_shells": {"0": 1, "-1": 0}, "capture_of_a_carrier": {"charge_before": 0, "captures": "electron", "zero_phonon_line_eV": 2.73, "relaxation_energy_eV": 0.72, "mean_phonon_energy_meV": 63, "huang_rhys_factor": 11.5, "classical_barrier_to_nonradiative_capture_eV": 1.4, "emission_peak_if_radiative_eV": 2.01, "emission_width_at_300_K_eV": 0.55}}, "structure": {"origin_choice": 2, "cell": {"a": 6.996, "c": 6.234}, "sites": [["Ce", "4a", 0, 0.75, 0.125], ["Si", "4b", 0, 0.25, 0.375], ["O", "16h", 0, 0.0712, 0.2066]], "relaxed_in": "r²SCAN", "starting_structure": "a measured one from the Crystallography Open Database"}, "ground_state": {"method": "r²SCAN", "program": "our DFT code", "energy_above_hull_meV_per_atom": 22, "magnetic_order": "none"}, "notes_on_the_results": {"notes": ["Aligned by the mean electrostatic potential, HSE06's valence-band top lies 0.69 eV below r²SCAN's, and its conduction-band bottom 0.70 eV above r²SCAN's, whose gap is 1.80 eV with the supercell's settings. Unless it is said below, a deep level stays put while those edges move, so its depth changes by that edge's shift.", "At the level (0/−1) the hole is localised on a single O (one with 1 Ce, 1 Pr and 1 Si neighbours). Its energy is taken from the orbital that it empties, in the distorted cell with that orbital filled, since r²SCAN would spread it out, and moves with the valence-band top from r²SCAN to HSE06. It isn't known whether the defect can turn positive, since no starting structure put a second hole into the first one's distortion.", "At a charge of −1, it has 8 O at 2.38 to 2.49 Å, where Ce had 8 O at 2.30 to 2.42 Å. At a charge of 0 the defect has the localised hole. 63% of its orbital is on one O, with 13% in all on two more O nearby. The first O's bond to Si, of 1.62 Å, lengthens by 0.04 Å, its bond to Ce, of 2.35 Å, lengthens by 0.22 Å, and its bond to Pr, of 2.38 Å, lengthens by 0.07 Å.", "At a charge of +1 it or the atoms near it can rearrange, but the best such structure that was found misses being stable by 0.26 eV where it comes nearest: it has 8 O at 2.30 to 2.73 Å, where Ce had 8 O at 2.30 to 2.42 Å, and one O atom has moved 2.1 Å off its site, and two O have formed a bond of 1.50 Å.", "The competing phases have Pr only as trivalent, so a real phase with another valence could raise the defect's least cost. These energies put the crystal 22 meV per atom above its competing phases of other formulas, which is within the functional's error, so it is taken as level with them, which narrows the chemical potentials' range or fixes them.", "At a charge of 0 the defect can capture an electron from the conduction-band bottom, which frees 2.73 eV. The atoms then move, by 2.0 amu^½ Å in mass-weighted distance, and give 0.72 eV to phonons, so the emission peaks at 2.01 eV. Of that relaxation, 0.26 eV is the correction for the cell's size, mostly for the ions' polarisation beyond it. The motion and its forces are only those within the cell. By the forces that set off that motion, the phonons' mean energy is 63 meV, and so the Huang–Rhys factor is 12. That makes the band 0.50 eV wide at half its height in the cold, and 0.55 eV at 300 K. The two states' parabolas cross 1.4 eV up, which is the classical barrier to capture without light. Any error in HSE06's gap passes into these energies. Stiff modes rule the phonons' mean energy, so the Huang–Rhys factor is a lower bound. This isn't the light of a transition within Pr's own d or f shells, which wasn't calculated. The electron is taken from its band's edge, though by this method it first traps itself in this crystal, by 0.44 eV, which would lower the zero-phonon line by as much. In our tests in GaN, this method's emission peaks were 0.15 to 0.9 eV too low.", "The 4f electrons of Pr are held in the core, so any band edge, level or trapping that they would bring is left out. Much of the conduction-band bottom lies on Ce, whose 4f levels r²SCAN misplaces, so the defect's levels are less sure than usual.", "By this method a hole also traps itself in the perfect crystal, by perhaps 0.19 eV, so no more than the rest of its depth binds it to the defect.", "O₂ is taken as no richer than at 1000 K and 1 bar, and all else is at 0 K. With the Fermi level less than 0.70 eV below the conduction-band bottom its energy is below zero, so it would form until it had pushed the Fermi level back.", "Only the nearest neighbours are listed, so longer bonds may be left out. HSE06 often makes so wide a gap too narrow, by a few tenths of an eV or, in the widest, by over 2 eV, so levels may lie further from one edge or both than is given, and one just inside the true gap may be missed. The edges' error also passes into the formation energies of charged states, and of those with a shallow or localised carrier."]}, "run_times": {"this_property": ["Our DFT code, r²SCAN single point (12 atoms, 4×4×4 k-mesh): 7 s on 4 vCPUs (Intel Xeon 6975P-C).", "Our DFT code, HSE06 single point with band energies (12 atoms, 4×4×4 k-mesh, bands at 3 k-points): 31 s on 16 vCPUs (Intel Xeon).", "Our DFT code, r²SCAN single point with band energies (12 atoms, 5×5×5 k-mesh, bands at 4 k-points): 8 s on 4 vCPUs (Intel Xeon).", "Our DFT code, r²SCAN DFPT Γ-point phonons, permittivity and Born charges with their ground state (12 atoms, 5×5×5 k-mesh, 6×6×6 k-mesh for the field's response in a reduced basis, 12×12×12 k-mesh for the sum of the electric susceptibility): 4.5 min on 16 vCPUs (Intel Xeon).", "pydefect, finite-size charge corrections, 16 runs: 2 to 3 s each on 4 vCPUs (AMD EPYC), summing to 39 s.", "Its runs, timed or not, include those on the perfect crystal, and any on an element, but not those behind its hull of competing phases."]}}